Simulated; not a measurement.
{"formula": "ScRh4Zn3", "space_group": "R-3m", "property": "Bader charges", "method": {"name": "r²SCAN, with Bader's analysis of the density", "program": "our DFT code", "known_error": "In our tests on over 100 crystals, our DFT code's and VASP's mean charges of an element differed by 0.01 e in the median, and by about 0.3 e at most, in perchlorates, where our DFT code's match a calculation with all the electrons."}, "notes": ["Sites are numbered by element in the order of the structure's list, and are given only where an element's atoms differ by 0.05 e or more.", "A Bader charge is not an oxidation state: in a salt it's usually smaller, and in an alloy it also counts how the atoms share the space.", "Our own script averages the atoms' charges, and gives any maximum of the density on a bond between two like atoms of a non-metal or metalloid to those atoms.", "Electrons between the atoms, as in an electride, count as an atom's unless the density has a maximum there."], "values": {"mean_charges_e": {"Sc": 1.58, "Rh": -0.68, "Zn": 0.38}, "charges_of_unlike_sites_e": {"Rh1": -0.57, "Rh2": -0.79, "Zn1": 0.43, "Zn2": 0.36}, "mean_basin_volumes_Å3": {"Sc": 9.2, "Rh": 17.4, "Zn": 11.1}}, "structure": {"cell": {"a": 4.297, "c": 21.008}, "sites": [["Sc", "3a", 0, 0, 0], ["Rh", "6c", 0, 0, 0.1276], ["Rh", "6c", 0, 0, 0.3779], ["Zn", "3b", 0, 0, 0.5], ["Zn", "6c", 0, 0, 0.2503]], "relaxed_in": "r²SCAN", "starting_structure": "a calculated one from the Alexandria database"}, "ground_state": {"method": "r²SCAN", "program": "our DFT code", "energy_above_hull_meV_per_atom": 3, "magnetic_order": "none"}, "run_times": {"this_property": ["Our DFT code, r²SCAN single point with Bader charges (8 atoms, 864 k-points): 21 s on 4 vCPUs (AMD EPYC)."]}}